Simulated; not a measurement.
{"what": "the Si 2p XPS line at a defect", "defect": "interstitial H", "place": "6.8 Å into the Si from interface 1, the (001) interface of Si₀.₇₅Ge₀.₂₅ under Si", "stack": "Si₀.₇₅Ge₀.₂₅ on Si(001)", "series": ["XPS lines: interstitial H in a stack of Si₀.₇₅Ge₀.₂₅ on Si(001), by its depth at interface 1, the (001) interface of Si₀.₇₅Ge₀.₂₅ under Si"], "model": "The clean cell has 240 atoms and is 12.2 × 12.2 Å in the plane. It repeats 17 Å of Si₀.₇₅Ge₀.₂₅ and 16 Å of Si, with no vacuum. The cell is a coherent (001) superlattice of 17 Å of Si₀.₇₅Ge₀.₂₅ and 16 Å of Si, with Si's r²SCAN lattice constant in the plane (a = 5.444 Å). The Si₀.₇₅Ge₀.₂₅ is compressed by 0.9%. The alloy is quasi-random, with nearly its mean composition in each plane, and its band edges are those of a small cell that was chosen to match larger random ones'. It was built from the ideal lattices, and r²SCAN relaxed its atoms and, with the alloy ordered, its period.", "method": "XPS binding energies by ΔSCF in VASP 6.6.1, with plane waves to 420 eV and PAW potentials, in the screened hybrid HSE06, the meta-GGA r²SCAN and the GGA PBEsol, each self-consistent. A binding energy is the total energy with one core electron taken from one atom, less the ground state's, with the atoms held. The valence electrons relax about the hole. The hole is spherical and has no spin, and the other core electrons are frozen, so there are no multiplets, spin–orbit splittings, satellites or widths. The structures were relaxed beforehand in our DFT code's HSE06. The runs have the one k-point (¼, ¼, ¼). The electron leaves the cell, and the hole's periodic images are removed by this study's own solution of Komsa and Pasquarello's model, with the layers' calculated optical permittivities. That leaves a lone hole at its nearest interface, with the thick layer on each side going on for ever, and with any layer of under 8.5 Å between them as it is. No layer has free carriers. The defect has the lowest form that a search found near its site, from starts that were built by rule or proposed by learned potentials. It's named as it was built, and its bonds show what it became. Only a few of the added and near atoms have a hole. Most near ones were picked for a bond to an added atom or for the largest change of their potential in our DFT code, so they aren't typical. Each charge has the spin that a search for lower electronic states found in our DFT code, and keeps it with the hole. Of the charges that stayed at the defect, those given are up to three that HSE06 has lowest as the Fermi level crosses the gap of Si₀.₇₅Ge₀.₂₅, with the one at its top, and the neutral one of a bare O vacancy. None under −4 was tried, and those over +4 only for some impurities and added protons. The defect's own images are removed by that model too, with static permittivities, and its cell is lined up with the clean stack at the far atoms. The PAW files are Ge_d_GW, H and Si_GW. VASP's warning from BRMIX comes once, as a charged cell's run starts from neutral atoms' densities, and is harmless there. Where mixing didn't settle, a run went on by direct minimisation, and any error from FEXCP is that first try's.", "known_errors": "Against measurements, this study's HSE06 values (r²SCAN's at metals) were off on average by 0.32 eV (28.4%) in 55 shifts of atoms at interfaces or defects (with the right sign in 50 of the 51 of 0.3 eV or more), 0.33 eV (12.1%) in 16 shifts between layers (with the right sign in 16 of the 16 of 0.3 eV or more) and 0.42 eV (42% of a typical shift of 1 eV) in 38 lines counted from another element's or from a metal's Fermi level. Our marks are 25% with nine right signs in ten for each of the first two groups, and 0.5 eV for the third. By those, the first misses. Without GeO₂'s values, whose miss led us to change Ge's PAW file, the first group was 0.29 eV (26.6%) off, and the first misses. 49 more measured values have no calculated one. A measured peak's assignment to a bonding is itself often inferred, and some were measured on another shell, as Ga's and Ge's 3d. Of the shifts in the first two groups, Si's 36 were 0.20 eV (10.8%) off. As a test of the frozen core, HSE06's shifts between gas molecules were set against all-electron ΔSCF in PySCF: Si 2p was, on average over 5 shifts, 0.26 eV (12%) too large. In r²SCAN, a cell of twice the area moved six shifts in three clean stacks by up to 0.04 eV (4% of a shift of 1 eV), and a 4 × 4 mesh of k-points by up to 0.01. A shift between two layers includes this model's interface dipole. Its error can only be judged from the band offsets, which have the functional's own error too. In our DFT code's HSE06 its barrier for holes from Si₀.₇₅Ge₀.₂₅ into Si, as a mean over its interfaces, is 0.04 eV (21%) over the median of 4 laboratories' measurements. Over this study's defects the size checks average 0.02, 0.03 and 0.07 eV at charges 0, ±1 and ±2 (about 9, 3 and 6% of the initial-state changes), though far-reaching forms have none. At ±3 and ±4, where few have one, the correction for the defect's images averages 0.4 eV (25%). No higher charge has one, so those are the least sure. ", "notes": ["No value is given where the hole pulls an empty level under the filled ones, and draws electrons into it, which sudden photoemission need not do. That is so in HSE06, r²SCAN and PBEsol for Si165 in charge +1 and Si180 in charge +1."], "conventions": "A shift is positive where the binding energy is higher, and counts from a layer's mean line in the clean stack: Si 2p from that of the Si₀.₇₅Ge₀.₂₅. A mean line is that of the layer's regular inner atoms, with their mean initial state and the mean screening of up to three of them. A shift's initial-state part is that of the core's Kohn–Sham level in the ground state, and its final-state part is the rest, which comes from how the hole is screened. Each binding energy is calculated as a difference from the same line in a gas, and put on an absolute scale by the measured Si 2p at 107.3 eV in SiH₄ (as given in Ozaki, arXiv:1607.05544, 2016). A shift uses no measured value. The valence edge of Si₀.₇₅Ge₀.₂₅ is its bulk's, at the layer's middle in the clean stack, in each functional's own bands, and a crystal's includes spin–orbit coupling. Its distance from this cell's last filled level is our DFT code's, with r²SCAN's for PBEsol. A measurement from the Fermi level is higher by that level's height over the edge. An IAO charge is an atom's charge in our DFT code's intrinsic atomic orbitals, in HSE06, without the hole. Atoms keep their numbers in the clean stack. A depth counts from the plane that divides two layers, which an interface's own atoms can lie on either side of. Interface 1 is the (001) interface of Si₀.₇₅Ge₀.₂₅ under Si. Interface 2 is the (001) interface of Si under Si₀.₇₅Ge₀.₂₅. Added atoms follow the last. A change is an atom's binding energy with the defect, less its own in the clean stack. Places in Å count from the defect's centre, with z across the layers. A size check is what a cell of twice the area, relaxed again, would add to a line's initial-state part, going by the potential at that atom in our DFT code's HSE06. The values don't include it.", "mean_lines_of_the_clean_stack": [{"line": "Si 2p", "layer": "Si₀.₇₅Ge₀.₂₅", "inner_atoms": 60, "of_which_a_hole_counts_in_the_mean": 1, "shift_eV": "the zero", "Si 2p binding energy from the valence edge of Si₀.₇₅Ge₀.₂₅, eV": {"HSE06": 99.37, "r²SCAN": 99.5, "PBEsol": 99.82}, "standard_deviation_of_their_initial_state_shifts_in_PBEsol_eV": 0.05, "slope_of_the_layer's_initial_state_shifts_along_z_in_PBEsol_eV_per_nm": 0.0, "part of the line that is screening by the other layers, in the continuum model, eV": 0.0}, {"line": "Si 2p", "layer": "Si", "inner_atoms": 80, "of_which_a_hole_counts_in_the_mean": 1, "shift_eV": {"HSE06": 0.0, "r²SCAN": 0.0, "PBEsol": 0.0}, "Si 2p binding energy from the valence edge of Si₀.₇₅Ge₀.₂₅, eV": {"HSE06": 99.37, "r²SCAN": 99.5, "PBEsol": 99.81}, "standard_deviation_of_their_initial_state_shifts_in_PBEsol_eV": 0.0, "slope_of_the_layer's_initial_state_shifts_along_z_in_PBEsol_eV_per_nm": 0.0, "part of the line that is screening by the other layers, in the continuum model, eV": 0.0}], "the_same_atoms_in_the_clean_stack": [{"atom": "Si165", "place": "6.1 Å into the Si from interface 1", "bonds_angstrom": {"Si180": 2.357, "Si155": 2.357, "Si171": 2.358, "Si156": 2.358}, "iao_charge": 0.0, "Si 2p shift, eV": {"HSE06": 0.01, "r²SCAN": 0.0, "PBEsol": 0.0}, "parts_of_PBEsol's_shift_eV": {"initial_state": -0.03, "final_state": 0.03}}, {"atom": "Si180", "place": "7.5 Å into the Si from interface 1", "bonds_angstrom": {"Si190": 2.356, "Si170": 2.356, "Si165": 2.357, "Si185": 2.358}, "iao_charge": 0.0, "Si 2p shift, eV": {"HSE06": 0.0, "r²SCAN": 0.0, "PBEsol": 0.0}, "parts_of_PBEsol's_shift_eV": {"initial_state": -0.03, "final_state": 0.03}}], "with_the_defect": [{"charge": "+1", "net_spin_moment_mu_B": 0, "Fermi levels at which our DFT code's HSE06 has it lowest of the charges that stayed at the defect, in eV over the valence edge of Si₀.₇₅Ge₀.₂₅ where that layer comes nearest, in a gap of 0.91 eV": [0.0, 0.51], "place": "6.8 Å into the Si from interface 1", "new_bonds_angstrom": {"Si165–H241": 1.58, "Si180–H241": 1.59}, "broken_bonds_angstrom": {"Si165–Si180": 3.17}, "atoms_with_a_hole": [{"atom": "Si165", "which": "bonded to the added H", "place": "5.9 Å into the Si from interface 1", "bonds_angstrom": {"H241": 1.585, "Si171": 2.337, "Si155": 2.337, "Si156": 2.338}, "iao_charge": 0.23, "size_check_eV": 0.0}, {"atom": "Si180", "which": "bonded to the added H", "place": "7.7 Å into the Si from interface 1", "bonds_angstrom": {"H241": 1.585, "Si190": 2.335, "Si170": 2.336, "Si185": 2.337}, "iao_charge": 0.23, "size_check_eV": 0.0}], "near_atoms_angstrom": {"H241": [0.0, 0.0, 0.0], "Si165": [-0.41, 1.23, -0.91], "Si180": [0.4, -1.23, 0.92], "Si170": [0.94, -2.82, -0.7], "Si171": [-0.95, 2.82, 0.71], "Si156": [1.57, 1.57, -2.1], "Si190": [2.19, -0.31, 2.11], "Si155": [-2.2, 0.31, -2.1], "Si185": [-1.58, -1.57, 2.11], "Si160": [-0.93, -3.34, -2.04], "Si152": [2.75, -2.12, -2.04], "Si166": [3.35, 2.13, -0.67], "Si150": [2.12, -0.31, -3.41], "Si181": [0.92, 3.35, 2.05], "Si173": [3.96, 0.3, 0.68], "Si168": [-3.97, -0.3, -0.67], "Si175": [-3.36, -2.14, 0.68]}, "PBEsol's initial-state changes of the near atoms' lines, with no hole, eV": {"Si165 2p": 0.88, "Si180 2p": 0.88, "Si170 2p": 0.33, "Si171 2p": 0.33, "Si156 2p": 0.33, "Si190 2p": 0.33, "Si155 2p": 0.33, "Si185 2p": 0.33, "Si160 2p": 0.27, "Si152 2p": 0.27, "Si166 2p": 0.26, "Si150 2p": 0.27, "Si181 2p": 0.27, "Si173 2p": 0.26, "Si168 2p": 0.26, "Si175 2p": 0.26}}, {"charge": "−1", "net_spin_moment_mu_B": 0, "Fermi levels at which our DFT code's HSE06 has it lowest of the charges that stayed at the defect, in eV over the valence edge of Si₀.₇₅Ge₀.₂₅ where that layer comes nearest, in a gap of 0.91 eV": [0.52, 0.91], "place": "7.3 Å into the Si from interface 1", "new_bonds_angstrom": {"Si165–H241": 1.71}, "atoms_with_a_hole": [{"atom": "Si165", "which": "bonded to the added H", "place": "6.3 Å into the Si from interface 1", "bonds_angstrom": {"H241": 1.713, "Si180": 2.336, "Si171": 2.337, "Si156": 2.338, "Si155": 2.534}, "iao_charge": 0.07, "Si 2p shift, eV": {"HSE06": -0.43, "r²SCAN": -0.42, "PBEsol": -0.37}, "parts_of_PBEsol's_shift_eV": {"initial_state": -0.41, "final_state": 0.04}, "change_eV": {"HSE06": -0.43, "r²SCAN": -0.42, "PBEsol": -0.37}, "parts_of_PBEsol's_change_eV": {"initial_state": -0.38, "final_state": 0.01}, "size_check_eV": -0.01}, {"atom": "Si180", "which": "2.6 Å from the defect's centre", "place": "7.5 Å into the Si from interface 1", "bonds_angstrom": {"Si165": 2.336, "Si170": 2.342, "Si185": 2.343, "Si190": 2.345}, "iao_charge": -0.01, "Si 2p shift, eV": {"HSE06": -0.52, "r²SCAN": -0.5, "PBEsol": -0.42}, "parts_of_PBEsol's_shift_eV": {"initial_state": -0.42, "final_state": 0.0}, "change_eV": {"HSE06": -0.52, "r²SCAN": -0.5, "PBEsol": -0.42}, "parts_of_PBEsol's_change_eV": {"initial_state": -0.39, "final_state": -0.03}, "size_check_eV": 0.0}], "near_atoms_angstrom": {"H241": [0.0, 0.0, 0.0], "Si165": [-1.33, -0.44, -0.99], "Si190": [0.83, -1.75, 1.52], "Si181": [-0.39, 1.9, 1.52], "Si166": [2.05, 0.68, -1.19], "Si156": [0.28, 0.09, -2.61], "Si171": [-2.25, 1.35, 0.2], "Si180": [-0.99, -2.42, 0.2], "Si196": [0.22, 0.07, 2.88], "Si176": [1.44, 2.5, 0.16], "Si173": [2.65, -1.15, 0.17], "Si155": [-3.29, -1.1, -2.45], "Si150": [0.85, -1.75, -3.93], "Si169": [-2.83, 3.14, -1.19], "Si170": [-0.38, -4.21, -1.19], "Si141": [-0.37, 1.91, -3.94], "Si188": [-4.06, 0.69, 1.54]}, "PBEsol's initial-state changes of the near atoms' lines, with no hole, eV": {"Si165 2p": -0.38, "Si190 2p": -0.29, "Si181 2p": -0.29, "Si166 2p": -0.3, "Si156 2p": -0.39, "Si171 2p": -0.38, "Si180 2p": -0.39, "Si196 2p": -0.23, "Si176 2p": -0.23, "Si173 2p": -0.24, "Si155 2p": -0.47, "Si150 2p": -0.22, "Si169 2p": -0.22, "Si170 2p": -0.21, "Si141 2p": -0.22, "Si188 2p": -0.21}}], "agreement_of_the_functionals_on_the_changes": {"margin": 0.1, "all methods": {"on_each_atom's_sign": {"agree": 2, "disagree": 0}, "on_each_pair's_order": {"agree": 0, "disagree": 0, "too_close_to_tell": 1}}, "r²SCAN against HSE06": {"on_each_atom's_sign": {"agree": 2, "disagree": 0}, "on_each_pair's_order": {"agree": 0, "disagree": 0, "too_close_to_tell": 1}, "mean_difference": 0.015, "mean_absolute_difference_as_percent_of_the_mean_size": 3.2, "mean_absolute_difference_in_changes_between_atoms_as_percent_of_their_mean_size": null}, "PBEsol against HSE06": {"on_each_atom's_sign": {"agree": 2, "disagree": 0}, "on_each_pair's_order": {"agree": 0, "disagree": 0, "too_close_to_tell": 1}, "mean_difference": 0.08, "mean_absolute_difference_as_percent_of_the_mean_size": 16.8, "mean_absolute_difference_in_changes_between_atoms_as_percent_of_their_mean_size": null}}, "median minutes for one hole on 32 CPUs, with each functional starting from the last one's orbitals": {"PBEsol": 4.5, "r²SCAN": 7.4, "HSE06": 28.4}, "run_times": ["single points of the ground state in VASP, in PBEsol, then r²SCAN, then HSE06, 3 runs (240 to 241 atoms): 2,984 to 3,167 s each on 32 vCPUs (AMD EPYC).", "single points with a core hole in VASP, in PBEsol, then r²SCAN, then HSE06, 8 runs (240 to 241 atoms): 1,862 to 3,644 s each on 32 vCPUs (AMD EPYC, Intel Xeon)."]}